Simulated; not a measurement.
{"formula": "La4InBiN", "space_group": "Cmcm", "property": "magnetic ground state among collinear orders", "method": {"name": "r²SCAN+rVV10", "program": "dft", "known_error": "On metals with no moment on V to Ni or in an f shell in our tests, it told rightly whether a magnet has a net moment or is an antiferromagnet in 4 of 7, gave moments to 7 of 18 that have no magnetic order, and made weak magnets' moments several times too large. Its competing phases and elements may have used any of our builds. Put on one zero, their energies agreed within 0.13 meV per atom in nine of ten, but about one magnetic run in fifty ended in another state."}, "notes": ["The moments are spins alone, and a site's is that within a sphere whose radius is about 0.4 of its atom's shortest bond.", "A label such as La1 counts that element's sites, in the structure's order.", "The values with spin–orbit coupling rest on a further run, with no atom moved and the spins started along c. All the others leave it out.", "The polarisation is averaged over about 0.1 eV."], "caution": "Some of these results are doubtful; see the notes after them.", "values": {"magnetic_order": "ferromagnetic", "kind_of_order_is_decided_in_this_method": false, "net_moment_μB_per_formula_unit": 0.41, "magnetisation_T": 0.022, "site_moments_μB": {"La1": 0.1}, "spin_polarisation_at_fermi_level_percent": 43, "with_spin_orbit": {"net_spin_moment_μB_per_formula_unit": 0.48}, "without_it_on_the_same_k_points": {"net_spin_moment_μB_per_formula_unit": 0.48}, "list_of_orders": [{"order": "parallel spins", "energy_meV_per_magnetic_atom": 0}, {"order": "no moments", "energy_meV_per_magnetic_atom": 6.5}]}, "structure": {"cell": {"a": 6.953, "b": 17.659, "c": 6.937}, "sites": [["La", "4c", 0, 0.069, 0.25], ["La", "4c", 0, 0.4131, 0.25], ["La", "8d", 0.25, 0.25, 0], ["In", "4c", 0, 0.8871, 0.25], ["Bi", "4c", 0, 0.6091, 0.25], ["N", "4c", 0, 0.2784, 0.25]], "relaxed_in": "r²SCAN+rVV10", "starting_structure": "a calculated one from the Alexandria database"}, "ground_state": {"method": "r²SCAN+rVV10", "program": "dft", "energy_above_hull_meV_per_atom": 99}, "notes_on_the_results": {"notes": ["By their coarse meshes of k-points, the list's energies can be several meV off.", "The crystal's relaxation moved far from the starting structure.", "The magnetic order is undecided, since the lowest states are too close to rank with confidence. One of them has no moments, and the values are for another. DFT often gives a metal weak moments that the real one lacks, so this one's may not be real.", "This is the lowest state found from seven collinear starts. The list's distances and energies, per magnetic atom, are from rougher runs with fewer k-points, on the structure relaxed from parallel spins. With the two compared states relaxed and with the full k-points, the best other state lies 3.2 meV per magnetic atom higher. Most of the moment lies outside the spheres of the atoms that count as magnetic, so these energies aren't couplings between those atoms' spins. The atoms that count as magnetic here are 1/4 of the La."]}}